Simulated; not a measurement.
{"formula": "Ni5As", "space_group": "Cmmm", "property": "orbital make-up of the electronic states", "method": {"name": "r²SCAN, with Löwdin's projections of the states", "program": "our DFT code", "known_error": "In our tests on 61 crystals, our DFT code and VASP agreed within 0.05 eV on a centre and 1 point on a share nine times in ten, but another choice of orbitals often changes a share by 10 to 60% of itself, and typically moves a centre by 0.1 eV, or by 0.3 for an early metal's d and 0.7 for a metal's p."}, "notes": ["Our DFT code projects the states on free atoms' orbitals, made orthogonal by Löwdin's method, and our own script averages over energy, so counts and shares are approximate.", "A shell's centre is the mean energy of the middle 80% of its filled states, over all its element's atoms, and its marks are the means around their 10% and 90% points. Its count includes its share of the bonds, so a formally empty shell has one too.", "Energies are from the Fermi level, and states are counted down to −12 eV, or −17 for As 4s and As 4p. A shell may have gaps between its marks, so its centre is a mean and needn't be a level. Weight in a distant band can pull a mark far out, and the centre too.", "Densities of states are of both spins, and are converged to about 5%, except beside narrow peaks and in dips. Those at the Fermi level are averaged over about 0.1 eV, so beside a steep edge they take in its tail.", "The rest of the states lies in shells that aren't named, such as most elements' outer s, or in no orbital, as between the atoms. Most metals' empty p shells aren't projected on, so their neighbours' counts and shares take in part of that weight."], "caution": "The crystal's structure or ground state is in some doubt; see the notes after the results.", "values": {"filled_shells": {"Ni 3d": {"electrons_per_atom": 8.8, "centre_eV": -2.17, "lower_mark_eV": -4.2, "upper_mark_eV": -0.7}, "As 4s": {"electrons_per_atom": 1.7, "centre_eV": -12.73, "lower_mark_eV": -14.1, "upper_mark_eV": -5.1}, "As 4p": {"electrons_per_atom": 3.8, "centre_eV": -5.83, "lower_mark_eV": -7.9, "upper_mark_eV": -2.4}}, "states_at_the_fermi_level_per_eV_per_atom": 1.05, "mean_states_per_eV_per_atom_in_ranges_from_the_fermi_level": {"−1.5 to 0 eV": 1.74, "−0.3 to 0 eV": 0.85, "0 to 0.3 eV": 1.06, "0 to 1.5 eV": 0.57}, "shares_at_the_fermi_level_percent": {"Ni 3d": 90, "As 4p": 5, "As 4s": 1, "the rest": 4}, "states_at_the_fermi_level_per_eV_per_atom_of_its_element": {"Ni 3d": 1.13, "As 4s": 0.072, "As 4p": 0.3}}, "structure": {"cell": {"a": 3.552, "b": 10.494, "c": 3.536}, "sites": [["Ni", "2a", 0, 0, 0], ["Ni", "4i", 0, 0.3312, 0], ["Ni", "4j", 0, 0.1659, 0.5], ["As", "2c", 0.5, 0, 0.5]], "relaxed_in": "r²SCAN", "starting_structure": "a calculated one from the Alexandria database"}, "ground_state": {"method": "r²SCAN", "program": "our DFT code", "energy_above_hull_meV_per_atom": 61, "magnetic_order": "ferromagnetic"}, "notes_on_the_results": {"notes": ["Within 1.5 eV of the Fermi level the density of states, per eV and atom and averaged over about 0.1 eV, is highest (2.71) at −1.15 eV. Within 1.5 eV of the Fermi level it is lowest (0.29) at the upper end of that range.", "The remaining notes are on the crystal's structure and ground state.", "DFT often gives a metal weak moments that the real one lacks, so this one's may not be real."]}, "run_times": {"this_property": ["Our DFT code, r²SCAN single point with density of states (6 atoms, 1,210 k-points, 7,600-point k-mesh for the density of states, spin-polarised): 2.1 min on 16 vCPUs (Intel Xeon)."]}}